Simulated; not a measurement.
{"formula": "SrNiRhAs2", "space_group": "I-4m2", "property": "Bader charges", "method": {"name": "r²SCAN, with Bader's analysis of the density", "program": "our DFT code", "known_error": "In our tests on over 100 crystals, our DFT code's and VASP's mean charges of an element differed by 0.01 e in the median, and by about 0.3 e at most, in perchlorates, where our DFT code's match a calculation with all the electrons."}, "notes": ["A Bader charge is not an oxidation state: in a salt it's usually smaller, and in an alloy it also counts how the atoms share the space.", "Our own script averages the atoms' charges, and gives any maximum of the density on a bond between two like atoms of a non-metal or metalloid to those atoms.", "Electrons between the atoms, as in an electride, count as an atom's unless the density has a maximum there."], "caution": "The crystal's structure or ground state is in some doubt; see the notes after the results.", "values": {"mean_charges_e": {"Sr": 1.44, "Ni": 0.06, "Rh": -0.39, "As": -0.55}, "mean_basin_volumes_Å3": {"Sr": 18.9, "Ni": 13.6, "Rh": 18.9, "As": 22.7}}, "structure": {"cell": {"a": 4.106, "c": 11.486}, "sites": [["Sr", "2a", 0, 0, 0], ["Ni", "2c", 0, 0.5, 0.25], ["Rh", "2d", 0, 0.5, 0.75], ["As", "4e", 0, 0, 0.3582]], "relaxed_in": "r²SCAN", "starting_structure": "a calculated one from the Open Quantum Materials Database"}, "ground_state": {"method": "r²SCAN", "program": "our DFT code", "energy_above_hull_meV_per_atom": 44, "magnetic_order": "none"}, "notes_on_the_results": {"notes": ["The remaining notes are on the crystal's structure and ground state.", "Another structure of this formula, one built by analogy with a form of LaNiRhAs₂, in space group P4/nmm, lies 38 meV per atom below the crystal."]}, "run_times": {"this_property": ["Our DFT code, r²SCAN single point with Bader charges (5 atoms, 864 k-points): 40 s on 4 vCPUs (Intel Xeon)."]}}